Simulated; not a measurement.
{"formula": "TlSe", "space_group": "I4/mcm", "property": "an insulator's quasiparticle gap, as photoemission measures it", "method": {"name": "a repeat of G₀W₀, starting from the crystal as relaxed in r²SCAN+rVV10", "program": "VASP 6.6.1", "settings": {"start": "r²SCAN"}, "as_run": ["G₀W₀ was repeated only on a coarser k-mesh and with the smaller bases, with no estimate of the repeat's own error. The corrections for finer meshes and for the largest basis are our DFT code's in both results, and are unchecked."], "by_quantity": ["band gap, least direct gap: G₀W₀ from r²SCAN"], "the_first_calculation_in_general": "One step of many-body perturbation theory corrects a starting functional's band edges for screened exchange and correlation. Excitons, phonons and spin–orbit coupling, which usually lower absorption edges, are left out. Started from r²SCAN it averaged 0.1 eV above 24 simple solids' measured gaps, and started from HSE06 0.3, scattering by 0.2. From r²SCAN, shallow filled d levels left gaps too narrow, by 1.4 eV in CuCl and 0.5 in ZnO, probably partly because our basis is incomplete. Our DFT code calculates the quasiparticle levels. Our own scripts extrapolate them in plane waves and k-points, interpolate the corrections onto the crystal's denser bands, and for heavy atoms may estimate spin–orbit coupling from its effect in r²SCAN."}, "caution": "Some of these results are doubtful; see the notes after them.", "structure": {"cell": {"a": 8.023, "c": 7.027}, "sites": [["Tl", "4a", 0, 0, 0.25], ["Tl", "4b", 0, 0.5, 0.25], ["Se", "8h", 0.1802, 0.6802, 0]], "relaxed_in": "r²SCAN+rVV10", "starting_structure": "a measured one from the Crystallography Open Database"}, "values": {"band_gap_by_G₀W₀_from_r²SCAN_in_eV": 0.74, "least_direct_gap_by_G₀W₀_from_r²SCAN_in_eV": 1.36, "excess_of_the_least_direct_gap_over_the_band_gap_by_G₀W₀_from_r²SCAN_in_eV": 0.62}, "notes_on_the_results": {"notes": ["VASP repeated G₀W₀ from r²SCAN on the ground state's structure, with its own PAW files, on 4 k-points. A band edge lies off that mesh, so the two codes are taken to differ there as they do on it. VASP also repeated the runs that extrapolate the basis, up to a cutoff of 165 eV in the screening, on a coarse mesh. The corrections for finer meshes and higher cutoffs are our DFT code's.", "Band gap by G₀W₀: 0.74 eV with VASP's runs in place of those of our DFT code, against 0.71 from our DFT code alone. The least direct gap is 1.36 eV, against 1.33.", "G₀W₀ was repeated only on a coarser k-mesh and with the smaller bases, with no estimate of the repeat's own error. The corrections for finer meshes and for the largest basis are our DFT code's in both results, and are unchecked."]}, "run_times": {"this_calculation": ["VASP, G₀W₀@r²SCAN quasiparticle energies with their ground state, 3 runs (8 atoms, 4 k-points): from 5.8 min (608 bands, 100 eV screening cutoff) to 8.4 min (1,184 bands, 165 eV screening cutoff) on 16 vCPUs, summing to 22 min."]}}